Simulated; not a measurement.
{"formula": "LaYCrN4", "space_group": "P2_1/m", "property": "lattice thermal conductivity", "of": {"temperature_K": 300}, "method": {"name": "harmonic phonons by finite displacements in r²SCAN", "program": "Our DFT code for the forces and phonopy 4.13 for the interpolation, with our own scripts for the force constants and sums", "known_error": "In our tests of r²SCAN, 11 of 136 crystals with a measured structure had an imaginary mode, and in 7 crystals whose lowest mode was at 20i to 73i cm⁻¹, VASP's lay within 9 cm⁻¹ of it."}, "notes": ["The remaining notes are on the crystal's structure and ground state.", "The gap in r²SCAN is typically 20 to 30% too narrow, by our tests."], "structure": {"cell": {"a": 5.566, "b": 5.528, "c": 6.913, "beta": 108.19}, "sites": [["La", "2e", 0.218, 0.25, 0.4316], ["Y", "2e", 0.2937, 0.25, 0.9618], ["Cr", "2e", 0.7397, 0.25, 0.8119], ["N", "2e", 0.9143, 0.25, 0.0602], ["N", "2e", 0.9383, 0.25, 0.6618], ["N", "4f", 0.4651, 0.5067, 0.2418]], "relaxed_in": "r²SCAN", "starting_structure": "a calculated one from the Alexandria database"}, "values": {"conductivity_W_per_m_K": null}, "ground_state": {"method": "r²SCAN", "program": "our DFT code", "energy_above_hull_meV_per_atom": 44, "magnetic_order": "none"}, "notes_on_the_results": {"notes": ["No conductivity was calculated, since the Boltzmann equation needs every phonon to be real.", "There are imaginary modes at 4 of the 8 wavevectors that were calculated. The lowest calculated mode is 60i cm⁻¹ at Γ. It has 55% of its kinetic energy on Y, 31% on N and 13% on La, and moves the atoms mostly along b. N moves furthest. So the crystal would distort at 0 K, unless zero-point motion prevents it. Heat can make such a structure stable, which harmonic phonons can't show."]}, "run_times": {"this_property": ["Our DFT code, r²SCAN single point (14 atoms, 128 k-points): 26 s on 4 vCPUs (AMD EPYC).", "Our DFT code, r²SCAN single point, 109 runs: from 9 s (14 atoms, 128 k-points) to 31 s (28 atoms, 64 k-points) on 16 vCPUs (AMD EPYC), summing to 39 min.", "Our DFT code, r²SCAN DFPT permittivity and Born charges with their ground state (14 atoms, 72 k-points, further k-points of its own for the field's response): 15 s on 16 vCPUs (AMD EPYC).", "phonopy, phonon spectrum and thermal properties from given force constants (14 atoms): 5 s on 4 vCPUs (AMD EPYC).", "phonopy, phonon density of states from given force constants (14 atoms): 3 s on 4 vCPUs (AMD EPYC).", "Together these used 10 vCPU-hours."]}}